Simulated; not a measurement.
{"formula": "CaPt2In2", "space_group": "P2_1/m", "property": "plasma frequency and Fermi velocity", "method": {"name": "r²SCAN", "program": "The DFT code and BoltzTraP2 26.3.1", "known_error": "In our tests on 28 metals, its plasma frequencies missed the measured ones by 13% in the median and were mostly too high, most of all in the magnets Fe and FeSn, at 1.7 and 2.6 times the measured."}, "notes": ["BoltzTraP2 interpolated the bands from 704 irreducible k-points. The sums over the Fermi surface are at 300 K, without spin–orbit coupling. The plasma frequency is Drude's, unscreened. All electrons are taken to have one mean free path λ, which isn't calculated. Correlations that make electrons heavier are left out."], "values": {"plasma_frequency_eV": 4.46, "rms_fermi_velocity_1e5_m_per_s": 6.64, "resistivity_times_mean_free_path_1e-16_ohm_m2": 17.4, "lowest_plasma_frequency_eV": 2.85, "highest_plasma_frequency_eV": 5.13, "resistivity_times_mean_free_path_along_best_axis_1e-16_ohm_m2": 13.6, "resistivity_times_mean_free_path_along_worst_axis_1e-16_ohm_m2": 39.4}, "structure": {"cell": {"a": 5.041, "b": 4.615, "c": 9.84, "beta": 100.71}, "sites": [["Ca", "2e", 0.224, 0.25, 0.2651], ["Pt", "2e", 0.1654, 0.25, 0.8781], ["Pt", "2e", 0.6637, 0.25, 0.5091], ["In", "2e", 0.1987, 0.25, 0.6137], ["In", "2e", 0.7052, 0.25, 0.9802]], "relaxed_in": "r²SCAN", "starting_structure": "a calculated one from the Alexandria database"}, "ground_state": {"method": "r²SCAN", "program": "dft", "energy_above_hull_meV_per_atom": 48, "magnetic_order": "none"}, "notes_on_the_results": {"notes": ["The plasma frequency is 5.13 eV at 8° from a, 5.02 along b and 2.85 at 8° from the normal to the ab plane, with a root mean square of 4.46. On their own k-mesh, these sums have 0.39 states per eV and atom at the Fermi level.", "The resistivity times λ is 39.4 × 10⁻¹⁶ Ω m² at 6° from the normal to the ab plane and 13.6 across that direction, with a harmonic mean of 17.4."]}, "run_times": {"this_property": ["r²SCAN single point with band energies, 5 runs (10 atoms, 196 k-points): from 14 s (bands at 98 k-points) to 26 s (bands at 704 k-points) on 16 vCPUs (AMD EPYC), summing to 1.9 min.", "BoltzTraP2, band interpolation and Boltzmann transport, 3 runs (10 atoms, 8 bands): from 6 s (98 irreducible k-points) to 7 s (704 irreducible k-points) on 4 vCPUs (Intel Xeon), summing to 20 s.", "Together these used 32 vCPU-minutes."]}}